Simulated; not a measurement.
{"material": "ZrO2 with Y on 6.25% of the cation sites and compensating vacancies on 1.56% of the O sites, as a (001) film at +3% biaxial strain", "wanted": "its permittivity, stiffness and piezoelectric constants", "series": ["Fluorite oxides with 2 Y on cation sites and 1 anion vacancy, in a cell of 32 formula units, as a (001) film at +3% strain: the host changes", "ZrO2 with 2 X on cation sites and 1 anion vacancy, in a cell of 32 formula units, as a (001) film at +3% strain: the element X changes", "ZrO2 with 2 Y on cation sites and 1 anion vacancy, in a cell of 32 formula units, as a (001) film: the strain changes"], "method": "Plane-wave PAW DFT in our DFT code, at 0 K, in a neutral periodic cell of 32 formula units, Zr30Y2O63, with a smooth cutoff centred at 570 eV (510 in HSE06). Structures were searched with the learned potential PET-MAD, and relaxed on the forces of r²SCAN+rVV10. The cations are in one fixed quasi-random arrangement. Vacancies and guest anions are on the lowest sites that a search of each stress-free phase found. The search for the tetragonal phase leans against forms in which Hf and Zr lose their eighth bond, so such a form can lie lower. The film is a bulk cell with no surfaces, whose plane is held at this strain from the same composition's stress-free polar phase (positive is tensile). It can stretch and shear out of that plane. The other phases are clamped to that plane, each in the lowest of the orientations that fit it best. One that wasn't found may last in an orientation that fits less well. Values in r²SCAN, PBEsol and LDA are each relaxed again in that functional, on its own lattice. Gaps are between the last filled and the first empty level on four k-points that include Γ, after a search for lower electronic states, and HSE06's are on the r²SCAN+rVV10 structures. Optical permittivities and Born charges are by perturbation theory, on k-points that our DFT code refines. The ions' harmonic response, the stiffness and the Berry phases are by finite differences on the k-point (¼, ¼, ¼).", "definitions": "Permittivities are relative and at fixed strain, stiffnesses are at fixed field, and piezoelectric constants are the proper ones. All are those of one domain, with no part from moving walls, hopping defects or a change of phase. Axes 1, 2 and 3 are x, y and z, which lie along or near each cell's a, b and c. In the polar phase a is the long axis, and c points along the polarisation as counted from the fluorite structure. The tetragonal phase has a cell like the fluorite's, and its fourfold axis is that of its largest shift, which is usually a. d33f is along the normal of the film, with the plane across it clamped. A mean is a third of the trace. Stiffnesses are the slopes of the stress in the strained state, and C13 is that of σ3. The effective polar frequency is that at which one vibration with all the Born charges' strength would give the ions' part of the permittivity. The shifts are means along axis 3, for a field or a strain along it, and linearity is tested only there. Coordinations are Hoppe's effective ones.", "known_errors": ["Mean errors of r²SCAN+rVV10 against measurements at room temperature, with marks that were set beforehand: monoclinic and polar fluorites' static permittivity, 17% on 4 values (mark 25%); bulk yttria-stabilised zirconia's static permittivity, 21% on 4 values (mark 20%) and 44% on 1 change with doping, which misses; doped tetragonal and cubic films' static permittivity, 41% on 6 values (mark 25%), which misses; yttria-stabilised zirconia's optical permittivity, 9% on 1 value (mark 10%).", "For HfO2 and its alloys alone, the sizes were off by these amounts: static permittivity −31 to +145% (8 values).", "For ZrO2 and its alloys alone, the sizes were off by these amounts: static permittivity −11 to +27% (6 values); optical permittivity +9% (1 value).", "Laboratories differ by up to about half on these permittivities. Stiffnesses, piezoelectric constants, strained films and uncompensated vacancies weren't checked against measurements.", "Against denser k-meshes, in one or two doped cells, the semilocal permittivities, stiffnesses and e33 moved by 0.2% at most, and the shears' e by under 2%, but the one k-point splits tetragonal HfO2's two equal principal values by up to 6%.", "In 16 polar cells VASP, along our DFT code's patterns of shifts, differed on average by 2.9% in the ions' part of ε33, 3.7% in e33 and 0.6% in C33.", "In 3 doped hafnias, the standard deviation between two or three quasi-random arrangements was 0 to 2% in the monoclinic phase's mean static permittivity, 1 to 5% in the polar one's, 18 to 39% in the tetragonal one's and 7 to 43% in e33.", "In 5 doped zirconias, the standard deviation between two or three quasi-random arrangements was 0 to 1% in the monoclinic phase's mean static permittivity, 1 to 10% in the polar one's, 2 to 7% in the tetragonal one's and 3 to 32% in e33."], "doubts": ["Some of these results are doubtful; see the notes after them."], "phases": {"polar orthorhombic (Pca2₁)": {"mean_static_permittivity": {"r²SCAN+rVV10": 29.4, "PBEsol": 31.0, "LDA": 28.1}, "static_permittivity_normal_to_the_film": {"r²SCAN+rVV10": 31.7, "PBEsol": 32.6, "LDA": 29.4}, "static_permittivity_11_22_33": {"r²SCAN+rVV10": [22.3, 34.0, 31.7], "PBEsol": [23.9, 36.4, 32.6], "LDA": [23.1, 32.0, 29.4]}, "mean_optical_permittivity": {"r²SCAN+rVV10": 4.94, "PBEsol": 5.4, "LDA": 5.4}, "e33_C_per_m2": {"r²SCAN+rVV10": -2.42, "PBEsol": -2.35, "LDA": -2.41}, "e31_C_per_m2": {"r²SCAN+rVV10": -3.64, "PBEsol": -3.58, "LDA": -2.64}, "e32_C_per_m2": {"r²SCAN+rVV10": -2.41, "PBEsol": -2.37, "LDA": -2.05}, "e15_C_per_m2": {"r²SCAN+rVV10": -0.66, "PBEsol": -0.7, "LDA": -0.53}, "e24_C_per_m2": {"r²SCAN+rVV10": 0.39, "PBEsol": 0.41, "LDA": 0.5}, "d33f_pm_per_V": {"r²SCAN+rVV10": -7.89, "PBEsol": -7.99, "LDA": -7.64}, "C11_C22_C33_GPa": {"r²SCAN+rVV10": [154, 322, 317], "PBEsol": [154, 310, 306], "LDA": [235, 337, 316]}, "C23_C13_C12_GPa": {"r²SCAN+rVV10": [96, 47, 27], "PBEsol": [94, 49, 29], "LDA": [104, 78, 66]}, "C44_C55_C66_GPa": {"r²SCAN+rVV10": [72, 40, 74], "PBEsol": [68, 37, 71], "LDA": [75, 58, 86]}, "gap_eV": {"r²SCAN+rVV10": 3.74, "PBEsol": 3.36, "LDA": 3.29, "HSE06": 4.84}, "lattice_constants_A": {"r²SCAN+rVV10": [5.439, 5.229, 5.027], "PBEsol": [5.423, 5.218, 5.012], "LDA": [5.377, 5.183, 4.962]}, "no_value": {"r²SCAN": "It relaxed to a structure nearer to the monoclinic phase. It ended 0.10 Å rms from the pure monoclinic phase, with 0 atoms over 0.7 Å from its sites, and 12% of the way to the tetragonal phase."}, "what_explains_them_in_r²SCAN+rVV10": {"angles_deg": [89.8, 90.2, 90.0], "volume_per_cation_site_A3": 35.74, "density_g_per_cm3": 5.695, "by_element": {"Y": {"coordination": 6.3, "bond_A": 2.286, "bader_charge_e": 2.25, "mean_born_charge_e": 3.96, "shift_against_O_pm_per_MV_per_cm": 1.41, "shift_against_O_pm_per_percent_of_strain": -2.36}, "Zr": {"coordination": 6.3, "bond_A": 2.152, "bader_charge_e": 2.69, "mean_born_charge_e": 5.33, "shift_against_O_pm_per_MV_per_cm": 1.21, "shift_against_O_pm_per_percent_of_strain": -1.62}, "O": {"coordination": 3.2, "bond_A": 2.159, "bader_charge_e": -1.35, "mean_born_charge_e": -2.67}}, "mean_stress_in_the_plane_GPa": 10.5, "anions'_mean_polar_shift_A": 0.227, "vacancies'_and_guest_anions'_sites": [{"what": "anion vacancy", "bonded_sites": ["Y", "Zr", "Zr"], "nearest_dopant_A": 2.1}], "effective_polar_frequency_per_cm": 267, "ions'_part_of_the_permittivity_33": {"linear": 26.8, "between fields of ±1 MV/cm": 26.9}, "with_the_ions_clamped": {"e33_C_per_m2": 0.53, "C33_GPa": 386}, "ions'_part_of_e33_C_per_m2": {"linear": -2.94, "between strains of ±0.5%": -2.95}}}, "tetragonal (P4₂/nmc)": {"not_found": "It distorted past our own limits for counting it as that phase. It ended 0.50 Å rms from the pure tetragonal phase, with 0 atoms over 0.7 Å from its sites, and 17% of the way to the antipolar phase."}, "monoclinic (P2₁/c)": {"orientation": "It has its long axis (when stress-free) in the film's plane and its twofold axis in the film's plane.", "mean_static_permittivity": {"r²SCAN+rVV10": 19.7, "r²SCAN": 20.2, "PBEsol": 20.6, "LDA": 19.4}, "static_permittivity_normal_to_the_film": {"r²SCAN+rVV10": 21.4, "r²SCAN": 21.9, "PBEsol": 22.4, "LDA": 21.2}, "static_permittivity's_principal_values": {"r²SCAN+rVV10": [17.1, 20.6, 21.5], "r²SCAN": [17.6, 21.2, 22.0], "PBEsol": [18.0, 21.4, 22.5], "LDA": [16.9, 20.0, 21.2]}, "mean_optical_permittivity": {"r²SCAN+rVV10": 4.76, "r²SCAN": 4.74, "PBEsol": 5.18, "LDA": 5.17}, "gap_eV": {"r²SCAN+rVV10": 4.04, "r²SCAN": 4.12, "PBEsol": 3.63, "LDA": 3.56, "HSE06": 5.14}, "lattice_constants_A": {"r²SCAN+rVV10": [5.439, 5.229, 5.141], "r²SCAN": [5.454, 5.24, 5.154], "PBEsol": [5.423, 5.218, 5.133], "LDA": [5.377, 5.183, 5.094]}, "what_explains_them_in_r²SCAN+rVV10": {"angles_deg": [90.2, 99.4, 90.0], "volume_per_cation_site_A3": 36.06, "density_g_per_cm3": 5.645, "by_element": {"Y": {"coordination": 6.7, "bond_A": 2.279, "bader_charge_e": 2.25, "mean_born_charge_e": 3.92, "shift_against_O_pm_per_MV_per_cm": 0.58}, "Zr": {"coordination": 6.5, "bond_A": 2.143, "bader_charge_e": 2.68, "mean_born_charge_e": 5.25, "shift_against_O_pm_per_MV_per_cm": 0.66}, "O": {"coordination": 3.4, "bond_A": 2.151, "bader_charge_e": -1.35, "mean_born_charge_e": -2.62}}, "mean_stress_in_the_plane_GPa": 3.7, "vacancies'_and_guest_anions'_sites": [{"what": "anion vacancy", "bonded_sites": ["Zr", "Zr", "Zr"], "nearest_dopant_A": 3.6}], "effective_polar_frequency_per_cm": 337, "ions'_part_of_the_permittivity_33": {"linear": 16.6, "between fields of ±1 MV/cm": 16.6}}}}, "changes": {"from": "ZrO2 with Y on 6.25% of the cation sites and compensating vacancies on 1.56% of the O sites, as a (001) film at 0% biaxial strain", "the polar phase's static permittivity normal to the film": {"r²SCAN+rVV10": 3.5, "PBEsol": 3.7, "LDA": 1.8, "methods_agree_on_the_sign": "yes"}, "the polar phase's e33, in C/m²": {"r²SCAN+rVV10": -0.91, "PBEsol": -0.96, "LDA": -0.78, "methods_agree_on_the_sign": "yes"}, "the polar phase's d33 with its plane clamped, in pm/V": {"r²SCAN+rVV10": -3.79, "PBEsol": -4.1, "LDA": -3.24, "methods_agree_on_the_sign": "yes"}}, "r²SCAN+rVV10_structure_of_the_polar_phase": {"cell_A": [[10.878, 0.0, 0.0], [0.0, 10.457, 0.0], [-0.033, 0.044, 10.055]], "fractional_positions": {"Y": "0.9889 0.9951 0.9981; 0.7671 0.4845 0.7420", "Zr": "0.9871 0.9925 0.5008; 0.0172 0.7525 0.7482; 0.0178 0.7543 0.2482; 0.9863 0.4928 0.9994; 0.9848 0.4949 0.4966; 0.0144 0.2568 0.7514; 0.0151 0.2586 0.2490; 0.7681 0.9941 0.7450; 0.7670 0.9984 0.2554; 0.7415 0.7703 0.0213; 0.7362 0.7584 0.5008; 0.7630 0.4946 0.2475; 0.7356 0.2554 0.9997; 0.7342 0.2547 0.4962; 0.4852 0.9920 0.9985; 0.4832 0.9961 0.4972; 0.4975 0.7617 0.7431; 0.5123 0.7552 0.2503; 0.4866 0.4915 0.0045; 0.4889 0.4894 0.5055; 0.5147 0.2534 0.7507; 0.5139 0.2559 0.2486; 0.2591 0.9944 0.7501; 0.2638 0.9939 0.2473; 0.2363 0.7546 0.9988; 0.2352 0.7564 0.4987; 0.2661 0.4895 0.7504; 0.2661 0.4932 0.2526; 0.2336 0.2591 0.0041; 0.2333 0.2554 0.4999", "O": "0.8474 0.8555 0.8752; 0.8946 0.8615 0.6283; 0.8559 0.8657 0.3816; 0.8835 0.8541 0.1341; 0.9299 0.5984 0.8290; 0.8288 0.6017 0.5665; 0.9327 0.5937 0.3192; 0.8147 0.5939 0.0675; 0.8666 0.3483 0.8789; 0.8940 0.3590 0.6217; 0.8534 0.3641 0.3753; 0.8928 0.3677 0.1289; 0.9274 0.0939 0.8104; 0.8156 0.0905 0.5684; 0.9319 0.0970 0.3264; 0.8158 0.1005 0.0839; 0.6023 0.8545 0.8844; 0.6384 0.8842 0.6315; 0.6025 0.8836 0.3807; 0.6398 0.8973 0.1322; 0.5856 0.6399 0.6054; 0.6818 0.6565 0.3285; 0.5761 0.6519 0.0792; 0.6069 0.3865 0.8764; 0.6360 0.3753 0.6199; 0.6060 0.3897 0.3728; 0.6420 0.3860 0.1256; 0.6773 0.1463 0.8306; 0.5680 0.1489 0.5781; 0.6765 0.1543 0.3273; 0.5647 0.1552 0.0752; 0.3544 0.8613 0.8718; 0.3867 0.8631 0.6199; 0.3541 0.8616 0.3718; 0.3947 0.8603 0.1224; 0.4420 0.5968 0.8345; 0.3293 0.6018 0.5850; 0.4335 0.5979 0.3355; 0.3243 0.5967 0.0823; 0.3589 0.3614 0.8779; 0.3928 0.3615 0.6286; 0.3578 0.3633 0.3798; 0.3903 0.3607 0.1289; 0.4314 0.0891 0.8235; 0.3175 0.0965 0.5773; 0.4297 0.0955 0.3257; 0.3197 0.0927 0.0737; 0.1125 0.8788 0.8694; 0.1423 0.8892 0.6212; 0.1053 0.8870 0.3743; 0.1467 0.8830 0.1272; 0.1851 0.6481 0.8280; 0.0750 0.6523 0.5765; 0.1814 0.6522 0.3288; 0.0696 0.6557 0.0748; 0.1106 0.3886 0.8770; 0.1445 0.3885 0.6269; 0.1071 0.3872 0.3767; 0.1439 0.3966 0.1273; 0.1780 0.1520 0.8313; 0.0691 0.1549 0.5759; 0.1820 0.1541 0.3269; 0.0740 0.1685 0.0806"}}, "notes_on_the_results": {"doubts": ["The polar phase's softest strain has a modulus of 35 GPa in r²SCAN+rVV10, 32 GPa in PBEsol and 52 GPa in LDA, so the constants d that involve it are uncertain."]}, "run_times": ["one phase's search with PET-MAD, and its r²SCAN+rVV10 relaxations in our DFT code, 3 runs (95 atoms): 616 to 722 s each on 4 vCPUs (AMD EPYC).", "one phase's search with PET-MAD, and its r²SCAN+rVV10 relaxations in our DFT code, 3 runs (95 atoms): 904 to 1,061 s each on 8 vCPUs (AMD EPYC).", "one phase's r²SCAN+rVV10 relaxations in our DFT code as a clamped film, with starts and steps from PET-MAD, 3 runs (95 atoms): 151 to 305 s each on 8 vCPUs (AMD EPYC).", "r²SCAN+rVV10 relaxations and responses to fields and strains, for 2 phases, in our DFT code (95 atoms): 2,200 s on 16 vCPUs (AMD EPYC).", "the phases relaxed again in r²SCAN, in our DFT code, with steps from PET-MAD (95 atoms): 310 s on 8 vCPUs (AMD EPYC).", "r²SCAN relaxations and responses to fields and strains, for 1 phase, in our DFT code (95 atoms): 499 s on 16 vCPUs (AMD EPYC).", "the phases relaxed again in PBEsol, in our DFT code, with steps from PET-MAD (95 atoms): 162 s on 8 vCPUs (AMD EPYC).", "PBEsol relaxations and responses to fields and strains, for 2 phases, in our DFT code (95 atoms): 925 s on 16 vCPUs (AMD EPYC).", "the phases relaxed again in LDA, in our DFT code, with steps from PET-MAD (95 atoms): 131 s on 8 vCPUs (AMD EPYC).", "LDA relaxations and responses to fields and strains, for 2 phases, in our DFT code (95 atoms): 812 s on 16 vCPUs (AMD EPYC).", "HSE06 single points in our DFT code, with a search for lower electronic states (95 atoms): 18 s on one H200."]}